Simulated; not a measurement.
{"formula": "HfRuIr2", "space_group": "P4/mmm", "property": "Mössbauer parameters", "of": {"nucleus": "99Ru"}, "method": {"name": "r²SCAN", "program": "dft", "known_error": "In our tests its isomer shifts missed 11 measured ones by 0.06 mm/s on average, of a range of 1.9."}, "notes": ["The parameters are for atoms at rest. Velocities are for the γ ray of 89.4 keV. The coupling is eQVzz, for the excited level's tabulated quadrupole moment Q of +231 mb (Stone, IAEA, INDC(NDS)-0833, 2021).", "The isomer shift is against Ru metal, from the density at the nucleus by a straight line that is fitted to the measured shifts of 11 sites. Four of those are complex ions, which we calculated in salts of our own choice. We haven't compared this nucleus's calculated couplings with measured ones.", "Spin–orbit coupling is left out, which can move the gradients at and beside Hf and Ir. In our tests it moved some heavy elements' by next to nothing, and Bi's in Bi₂Se₃ by over half."], "structure": {"cell": {"a": 3.941, "c": 3.927}, "sites": [["Hf", "1a", 0, 0, 0], ["Ru", "1c", 0.5, 0.5, 0], ["Ir", "2e", 0, 0.5, 0.5]], "relaxed_in": "r²SCAN", "starting_structure": "a calculated one from the Alexandria database"}, "values": {"sites": {"Ru": {"isomer_shift_mm_per_s": -0.15, "quadrupole_coupling_mm_per_s": 0.14, "Vzz_1e21_V_per_m2": 1.82, "asymmetry": 0, "Vzz_axis": "along c"}}}, "ground_state": {"method": "r²SCAN", "program": "dft", "energy_above_hull_meV_per_atom": 62, "magnetic_order": "none"}, "notes_on_the_results": {"notes": ["By Löwdin's projections, Ru's d orbitals hold 7.30 electrons, and dxy + dx²−y² − (dxz + dyz)/2 − dz² is +0.25, with z along the axis of Vzz. These counts move charge from anions to cations, so they compare only between sites with like neighbours, and to about 0.03 electron. A positive imbalance makes Vzz more positive, but uneven p orbitals, which aren't counted, often outweigh it."]}, "run_times": {"this_property": ["r²SCAN single point with electric field gradients (4 atoms, 15,680 k-points): 14 s on 16 vCPUs (AMD EPYC).", "r²SCAN single point with electric field gradients (4 atoms, 6,300 k-points): 33 s on 4 vCPUs (AMD EPYC).", "r²SCAN single point (4 atoms, 3,528 k-points): 24 s on 4 vCPUs (Intel Xeon).", "Together these used 7.5 vCPU-minutes."]}}